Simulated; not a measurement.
{"what": "The passage of one Fe atom through graphene with a divacancy whose 4 rim atoms are replaced by N and O in turn.", "series": ["Metals through graphene with a divacancy whose 4 rim atoms are replaced by N and O in turn (the metal changes)", "Fe through openings in graphene (the opening changes)"], "method": "Plane-wave PAW DFT in our DFT code, with a smooth cutoff about 540 eV, Gaussian smearing of 0.05 eV, a dipole correction and a search for lower electronic states at each minimum and top. Structures, and every value that names no other method, are from r²SCAN+rVV10 on a shifted 2×2 k-mesh, at its own lattice constant. The values of HSE06+rVV10, rev-vdW-DF2, RPBE are single points at those structures, and not their own minima or saddles. HSE06's rVV10 has our DFT code's own fitted damping. RPBE has no dispersion. VASP 6.6.1 repeated r²SCAN+rVV10's single points with its own PAW datasets, at 600 eV. Each value under energies includes the change that r²SCAN+rVV10 gave on a shifted 4×4 k-mesh. The periodic cell is neutral, with one guest, and the sheet free-standing, with no substrate, metal film or field. Energies are static, with no zero-point or thermal terms, and with collinear spin and no spin–orbit coupling.", "search": "The learned potential PET-MAD-S 1.6 proposed the structures: it dropped the atom on up to ten spots of each face (or of one, where they're alike) and put it at 16 random places in the sheet, all within 2.5 Å of the defect's middle. The minima and tops given here were then relaxed in r²SCAN+rVV10, with every atom free and the cell fixed, the tops by a climbing elastic band. The atom was also dropped into the widest channel in r²SCAN+rVV10 itself. The path is the lowest over all those hops, which may be joined through copies by symmetry. Hops that looked far lower than the highest weren't climbed. No path was tried on which the atom stays behind in place of one of the sheet's, so a lower route may exist.", "lab_check": "The barriers are unchecked, as we found no measured one for a metal's passage through a known opening. Against related measurements, mostly on supported sheets or bulk crystals, r²SCAN+rVV10 missed two of our marks. Taking a top under the free atom's energy plus 0.3 eV as passable, it gave 4 of 5 reported outcomes (3 of them inferred with DFT's help), but not the only one that was blocked, Au at bilayer silica. For K on graphene it gave a binding 46% (0.46 eV) stronger, and a height just over 7% lower, than those on graphite, against marks of 25% and 7%. It met our marks on 6 bond lengths in graphene's holes (1.2% off on average; 4 are EXAFS fits of N-doped carbon powders) and on adatoms' sites and magnetism (5 of 6 right, but not Co's site).", "known_errors": "The search can miss a lower path or minimum. A second one, with other random starts and twice the effort, moved 5 of 58 random cases' barriers by over 0.1 eV: one down by 0.4 eV (53%), and four up by 8 to 14%. Another learned potential led DFT to a barrier over 0.1 eV lower in 2 of 27 (by 4 to 5%), and to such a deeper minimum in 1 of 28 (by 7% of its binding). Cells about twice as large moved 10 barriers by 0.05 eV on average (1.5% of their mean, but 45% of the smallest), and their binding energies by up to 7%, though the cases that depend most on the k-mesh weren't among them. In 4 cases VASP, on the same structures, differed by up to 0.02 eV in the barrier (at most 8%) and up to 0.13 eV in the binding energy (29% of that one).", "definitions": "A minimum counts if the guest has pulled none of the sheet's atoms from its place and lies within 3.3 Å of the defect's axis, or else only where no other was found. A landing is the lowest such one that an atom dropped from that side relaxed into, which can lie within the sheet, or at which the proposed paths stopped at over 0.5 Å from the middle on that side, if the way from there has the same top. A barrier is the path's top over that landing, so it leaves out the energy to get away again afterwards. The binding energy is the free atom's and the empty sheet's, less that of the deepest minimum that counts, which needn't lie on the path. A height is over the sheet's middle plane, as that lies about the atom. The solid metal is bcc Fe.", "empty_sheet": {"cell": "C66O2N2", "unstrained_lattice_constant_A": 2.455, "faces_are_alike": true, "widest_straight_channel_radius_to_the_nuclei_A": 1.89, "buckling_A": 0.01, "cell_moment_muB": {"r²SCAN+rVV10": 0.0, "HSE06+rVV10": 0.0, "rev-vdW-DF2": 0.0, "RPBE": 0.0, "r²SCAN+rVV10 in VASP": 0.0}, "work_function_of_the_upper_face_eV": 4.34, "about": "This is the lowest form that was found from starts near the plain cut. One whose atoms have hopped to other sites could be lower.", "largest_move_as_the_opening_relaxed_A": 0.11}, "free_atom_moment_muB": {"r²SCAN+rVV10": 4.0, "HSE06+rVV10": 4.0, "rev-vdW-DF2": 4.0, "RPBE": 4.0, "r²SCAN+rVV10 in VASP": 4.0}, "outcome": "From above the atom relaxes as far as it does from below, so no barrier was found on the way in. What holds it back is the depth of its minimum. In r²SCAN+rVV10 the opening holds the atom 3.2 eV more tightly than the perfect sheet does, so getting away costs more than passing.", "energies": {"barrier_from_above_eV": {"r²SCAN+rVV10": 0.0}, "binding_energy_eV": {"r²SCAN+rVV10": 3.89, "HSE06+rVV10": 3.33, "rev-vdW-DF2": 3.92, "RPBE": 2.74, "r²SCAN+rVV10 in VASP": 3.92}, "deepest_minimum_over_the_solid_metal_eV": {"r²SCAN+rVV10": 0.99}, "deepest_minimum_over_an_adatom_on_the_perfect_sheet_eV": {"r²SCAN+rVV10": -3.23, "HSE06+rVV10": -3.19, "rev-vdW-DF2": -3.37, "RPBE": -2.76}}, "agreement": {"binding_energy": "The 4 functionals span 1.18 eV (30% of r²SCAN+rVV10's value), and agree on the sign."}, "landing_from_above": {"height_A": 0.0, "nearest_neighbours_A": {"N": [1.88, 1.88], "O": [1.9, 1.9]}, "guest_hirshfeld_moment_muB": 1.68, "guest_bader_charge_e": 1.12, "largest_move_of_a_sheet_atom_A": 0.09, "cell_moment_muB": {"r²SCAN+rVV10": 2.0, "HSE06+rVV10": 2.0, "rev-vdW-DF2": 1.27, "RPBE": 1.67, "r²SCAN+rVV10 in VASP": 2.0}, "about_the_moments": "On the finer k-mesh r²SCAN+rVV10 gives the cell 1.73 μB, so these moments, and the splitting of any levels, come partly from the coarser one.", "work_function_of_the_upper_face_eV": 3.75}, "structures": {"about": "Cartesian positions in Å, from r²SCAN+rVV10, of the guest and of 24 of the sheet's atoms about its way.", "cell": [[14.728, 0.0, 0.0], [-7.364, 12.755, 0.0], [0.0, 0.0, 14.0]], "empty": ["C -1.78 2.49 0.00", "O -0.57 1.84 0.00", "C -1.82 3.90 0.00", "C 1.82 -3.90 0.00", "O 0.57 -1.84 0.00", "C 1.78 -2.49 0.00", "N 1.84 0.41 0.00", "C 2.99 -0.27 0.00", "C 0.62 2.51 0.00", "C 1.84 1.75 0.00", "C 0.63 3.90 0.00", "C 2.97 -1.73 0.00", "C 4.28 0.38 0.00", "C 3.06 2.50 0.00", "C 4.29 1.79 0.00", "C -4.28 -0.38 0.00", "C -4.29 -1.79 0.00", "C -3.06 -2.50 0.00", "C -2.99 0.27 0.00", "N -1.84 -0.41 0.00", "C -2.97 1.73 0.00", "C -0.63 -3.90 0.00", "C -1.84 -1.75 0.00", "C -0.62 -2.51 0.00"], "landing_from_above": ["Fe 0.00 0.00 0.00", "C -1.79 2.49 0.00", "O -0.52 1.83 0.00", "C -1.81 3.89 0.00", "C 1.81 -3.89 0.00", "O 0.52 -1.83 0.01", "C 1.79 -2.49 0.00", "N 1.82 0.46 0.00", "C 2.99 -0.28 0.00", "C 0.69 2.57 0.00", "C 1.87 1.83 0.00", "C 0.64 3.95 0.00", "C 2.97 -1.72 0.00", "C 4.26 0.38 0.00", "C 3.09 2.52 0.00", "C 4.30 1.80 0.00", "C -4.26 -0.38 0.00", "C -4.30 -1.80 0.00", "C -3.09 -2.52 0.00", "C -2.99 0.28 0.00", "N -1.82 -0.46 0.00", "C -2.97 1.72 0.00", "C -0.64 -3.95 0.00", "C -1.87 -1.83 0.00", "C -0.69 -2.57 0.00"]}, "run_times": ["relaxation with r²SCAN+rVV10 in our DFT code (2 atoms): 4 s on 8 vCPUs (AMD EPYC).", "starting structures, relaxed by the learned potential PET-MAD-S 1.6 (70 atoms): 54 s on 4 vCPUs (AMD EPYC).", "r²SCAN+rVV10 relaxations in our DFT code, with searches for lower electronic states, 9 runs (70 to 71 atoms): 152 to 1,177 s each on 16 vCPUs (AMD EPYC, AMD EPYC 9755, Intel Xeon).", "a search for resting places and paths, by the learned potential PET-MAD-S 1.6 (71 atoms): 161 s on 8 vCPUs (AMD EPYC).", "single points in our DFT code, with searches for lower electronic states, by r²SCAN+rVV10, rev-vdW-DF2, RPBE, 3 runs (1 to 71 atoms): 356 to 2,165 s each on 16 vCPUs (AMD EPYC, Intel Xeon).", "HSE06+rVV10 single point in our DFT code, started from r²SCAN+rVV10's, with searches for lower electronic states (71 atoms): 59 s on one H100.", "HSE06+rVV10 single point in our DFT code, started from r²SCAN+rVV10's, with searches for lower electronic states, 2 runs (1 to 70 atoms): 24 to 43 s each on one H200.", "r²SCAN+rVV10 relaxation of the solid metal in our DFT code (1 atoms): 13 s on 8 vCPUs (AMD EPYC)."]}